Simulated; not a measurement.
{"formula": "BaSrCa", "space_group": "Fmm2", "property": "magnetic ground state among collinear orders", "method": {"name": "r²SCAN", "program": "dft", "known_error": "On metals with no moment on V to Ni or in an f shell in our tests, it told rightly whether a magnet has a net moment or is an antiferromagnet in 4 of 7, gave moments to 7 of 18 that have no magnetic order, and made weak magnets' moments several times too large. Its competing phases and elements may have used any of our builds. Put on one zero, their energies agreed within 0.13 meV per atom in nine of ten, but about one magnetic run in fifty ended in another state."}, "notes": ["The moments are spins alone, and a site's is that within a sphere whose radius is about 0.4 of its atom's shortest bond."], "caution": "Some of these results are doubtful; see the notes after them.", "structure": {"cell": {"a": 6.017, "b": 6.072, "c": 18.249}, "sites": [["Ba", "4a", 0, 0, 0], ["Sr", "4a", 0, 0, 0.3175], ["Ca", "4a", 0, 0, 0.6637]], "relaxed_in": "r²SCAN", "starting_structure": "a calculated one from the Alexandria database"}, "values": {"magnetic_order": "antiferromagnetic", "kind_of_order_is_decided_in_this_method": true, "net_moment_μB_per_formula_unit": 0.0}, "ground_state": {"method": "r²SCAN", "program": "dft", "energy_above_hull_meV_per_atom": 26}, "notes_on_the_results": {"notes": ["By their coarse meshes of k-points, the list's energies can be several meV off.", "The crystal's relaxation moved far from the starting structure.", "The crystal's structure is within 0.1 Å of space group I4mm.", "Spins are opposed in half of the Ba–Ba pairs at 4.27 Å and in all at 6.02 Å. The spins form alternating (111) layers, 4.2 Å apart. Only some starts reach its moments, and DFT often gives such a metal moments that the real one lacks, so this one's may not be real.", "This is the lowest state found from five collinear starts. The list's distances and energies, per Ba, are from rougher runs with fewer k-points, on the structure to which parallel spins first relaxed. With the two compared states relaxed and with the full k-points, this state lies 60 meV per Ba below the state without moments.", "In its magnetic order, a distortion strains the crystal by up to 0.5%, which is averaged out in the structure that is given."]}}